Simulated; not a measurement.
{"formula": "MnCu3", "space_group": "Pm-3m", "property": "surface energy and work function", "of": {"face": "(1 1 0)", "termination": "half a plane of Cu, with MnCu at 1.29 Å beneath it as cut"}, "method": {"name": "r²SCAN on a slab", "program": "dft", "known_error": "In our r²SCAN tests on four faces of Fe and Ni, work functions were 0.25 to 1.0 eV too low, and Fe's mean surface energy matched measurement; other magnets' are untested."}, "notes": ["The slab was started in the crystal's magnetic order, and no other was tried at the face.", "The surface stress is rough: in our test on one face of a metal, it went from 0.8 to 1.9 N/m with the mesh and the thickness.", "The moments are sizes, for each element's outermost atoms, however deep those lie. Each is within a sphere whose radius is about 0.4 of its atom's shortest bond, so a change in that bond at the face changes the value by that alone.", "The cut leaves half of one plane on each side, and a face that ends in a whole plane can have very different values.", "The cut breaks 31.2 Cu–Cu (2.58 to 2.61 Å) and 31.2 Mn–Cu (2.58 to 2.61 Å) bonds per nm², for the two new faces together.", "The slab is bare and stoichiometric. A learned potential (PET-OMat) chose its cut and starting positions, from which r²SCAN relaxed it. A reconstruction may have been missed, and no other thickness was tried.", "The remaining notes are on the crystal's structure and ground state.", "r²SCAN can give a metal moments that are too large, or that the real one lacks, and can choose the wrong order."], "caution": "The crystal's structure or ground state is in some doubt; see the notes after the results.", "structure": {"cell": {"a": 3.673}, "sites": [["Mn", "1a", 0, 0, 0], ["Cu", "3c", 0, 0.5, 0.5]], "relaxed_in": "r²SCAN", "starting_structure": "an ordered model of a disordered alloy, made by putting other elements into a structure from the Materials Project or the Crystallography Open Database and relaxing it with the learned potential PET-OMat", "slab": {"atoms": 32, "thickness_A": 10.3, "surface_cell": {"a": 5.16, "b": 7.45, "gamma": 90.0}}}, "values": {"surface_energy_J_per_m2": 1.72, "work_function_eV": 4.47, "tensile_surface_stress_averaged_over_directions_N_per_m": 1.5, "outer_atoms_move_out_from_slab_middle_A": {"Cu": -0.22}, "moment_within_spheres_of_topmost_atoms_μB": {"Mn": 4.15}, "their_moment_within_spheres_in_the_crystal_μB": {"Mn": 3.94}}, "ground_state": {"method": "r²SCAN", "program": "dft", "energy_above_hull_meV_per_atom": 51, "magnetic_order": "antiferromagnetic"}, "notes_on_the_results": {"notes": ["Another cut of this face gives 1.71 J/m², as the mean of its two sides.", "The remaining notes are on the crystal's structure and ground state.", "Another structure of this formula, one from the Materials Project in space group P6_3/mmc, lies 16 meV per atom below the crystal.", "In its magnetic order, a distortion strains the crystal by up to 1.4%, which is averaged out in the structure that is given."]}, "run_times": {"this_property": ["The learned potential PET-OMat, first guess at the structure, which DFT may not use (8 atoms): 9 s on 4 vCPUs (AMD EPYC).", "The learned potential PET-OMat, screening and relaxations of candidate slabs, 3 runs (at most 96 atoms): from 24 s (1 face) to 73 s (8 faces) on 16 vCPUs, summing to 2.0 min.", "r²SCAN relaxation in a fixed cell, 4 runs (spin-polarised, cell with vacuum): from 26 s (16 atoms, 100 k-points, 4 steps) to 86 s (40 atoms, 28 k-points, 4 steps) on 16 vCPUs (AMD EPYC), summing to 3.8 min.", "r²SCAN single point, 7 runs (spin-polarised): from 12 s (8 atoms, 2,025 k-points) to 1.7 min (32 atoms, 88 k-points, cell with vacuum) on 16 vCPUs (AMD EPYC), summing to 6.5 min.", "Together these used 3.3 vCPU-hours.", "These runs were for 4 cuts of its faces together."]}}